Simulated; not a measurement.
{"formula": "Ba2LaPaO6", "space_group": "P2_1/c", "property": "lattice thermal conductivity", "of": {"temperature_K": 300}, "method": {"name": "the phonons' Boltzmann equation with three-phonon, four-phonon and isotope scattering, and wave-like tunnelling between branches, on forces from r²SCAN", "program": "The DFT code, phono3py 4.13 and FourPhonon 1.3, with our own scripts for the force constants", "known_error": "In our test of r²SCAN near 300 K on 7 crystals with such strongly damped phonons, it was typically a factor of 1.4 from the measured value, and mostly too low."}, "notes": ["The crystal is taken as perfectly ordered, and any mixing of its elements on one kind of site, as in a solid solution, would usually lower the conductivity, and greatly if their masses differ widely.", "The conductivity is a mean over directions, for the perfect lattice as it is at 0 K, whether or not that survives to this temperature.", "The force constants were fitted to the forces in 70 randomly displaced supercells, with Born charges found by perturbation theory with r²SCAN.", "The strongest bonds set the cubic forces' share, which says little of a loosely held atom.", "The carriers' medians are weighted by the heat that each mode carries, and that of the free path needn't be the product of the other two. These medians follow whichever modes still carry the heat, so more scattering can raise them.", "Branches are counted from the lowest at each wavevector.", "The phonons' mesh has 405 wavevectors, and a listed mode's share of the heat is that of all its equivalent wavevectors together. The modes nearest Γ also stand for the longer waves that the mesh misses, so their shares, and those of the lowest frequencies, depend on the mesh.", "Tunnelling between branches is in the conductivity, and is left out of the shares of the heat and of the medians.", "Pa is taken as one isotope, and the defects that radioactive decay leaves in a real crystal, which lower its conductivity, are left out.", "Wavevectors q are in the reciprocal axes of the conventional cell.", "The vibrations are calculated without spin–orbit coupling, which can shift them with such heavy atoms.", "The remaining notes are on the crystal's structure and ground state.", "Few compounds of Pa have been made, so a missing competing phase is likelier than usual.", "Where empty 5f levels set the gap, that in r²SCAN can be far narrower than a hybrid functional's, and we haven't tested it against measurement.", "With spin–orbit coupling a gap in r²SCAN is usually too narrow, so it needn't be nearer the real one than the gap without."], "caution": "Some of these results are doubtful; see the notes after them.", "values": {"conductivity_W_per_m_K": 1.9, "conductivity_by_axis_W_per_m_K": {"a": 1.9, "b": 1.9, "c": 1.9}, "isotopically_pure_conductivity_W_per_m_K": 1.9, "conductivity_in_100_nm_grains_W_per_m_K": 1.5, "conductivity_by_axis_within_one_100_nm_grain_W_per_m_K": {"a": 1.5, "b": 1.4, "c": 1.5}, "frequency_below_which_heat_is_carried_in_100_nm_grains_cm-1": {"50%": 46, "90%": 253}, "percent_of_heat_by_the_lowest_three_branches_in_100_nm_grains": 61, "lattice_thermal_diffusivity_mm2_per_s": 0.94, "isochoric_heat_capacity_MJ_per_m3_K": 2.03, "heat_carriers": {"median_free_path_nm": 29, "median_speed_km_per_s": 2.3, "median_lifetime_ps": 11, "percent_of_heat_capacity_that_carries_half_the_heat": 0.4}, "frequency_below_which_heat_is_carried_cm-1": {"50%": 40, "90%": 163}, "percent_of_heat_by_frequency_cm-1": {"0 to 50": 66, "50 to 100": 14, "100 to 150": 8, "150 to 200": 2, "200 to 250": 2, "250 to 300": 2, "300 to 350": 1, "over 350": 4}, "percent_of_heat_by_branch": {"1": 24, "2": 23, "3": 25, "4": 1, "5": 1, "6": 1, "7 to 60": 25}, "modes_that_carry_the_most_heat": [{"branch": 3, "at": "q = (1/9, 0, −1/5)", "equivalent_wavevectors": 2, "frequency_cm-1": 34, "speed_km_per_s": 4.9, "lifetime_ps": 22, "percent_of_heat": 3.8}, {"branch": 3, "at": "q = (0, 1/9, 0)", "equivalent_wavevectors": 2, "frequency_cm-1": 29, "speed_km_per_s": 4.8, "lifetime_ps": 23, "percent_of_heat": 3.3}, {"branch": 3, "at": "q = (1/9, 1/9, −1/5)", "equivalent_wavevectors": 4, "frequency_cm-1": 44, "speed_km_per_s": 4.6, "lifetime_ps": 13, "percent_of_heat": 3.3}, {"branch": 3, "at": "q = (1/9, 0, 0)", "equivalent_wavevectors": 2, "frequency_cm-1": 35, "speed_km_per_s": 4.7, "lifetime_ps": 19, "percent_of_heat": 3.1}, {"branch": 3, "at": "q = (0, 1/9, 1/5)", "equivalent_wavevectors": 4, "frequency_cm-1": 46, "speed_km_per_s": 4.6, "lifetime_ps": 12, "percent_of_heat": 3.0}, {"branch": 3, "at": "q = (0, 0, 1/5)", "equivalent_wavevectors": 2, "frequency_cm-1": 37, "speed_km_per_s": 4.8, "lifetime_ps": 18, "percent_of_heat": 3.0}, {"branch": 3, "at": "q = (1/9, 1/9, 0)", "equivalent_wavevectors": 4, "frequency_cm-1": 47, "speed_km_per_s": 4.7, "lifetime_ps": 9.9, "percent_of_heat": 2.6}, {"branch": 1, "at": "q = (0, 1/9, 0)", "equivalent_wavevectors": 2, "frequency_cm-1": 15, "speed_km_per_s": 2.5, "lifetime_ps": 62, "percent_of_heat": 2.5}], "heat_capacity_weighted_anharmonic_linewidth_percent_of_frequency": 4.7, "cubic_forces_at_classical_thermal_displacements_percent_of_harmonic": 16, "four_phonon_percent_of_heat_carrying_phonons_scattering": 13, "tunnelling_percent_of_conductivity": 21}, "structure": {"cell": {"a": 6.307, "b": 6.345, "c": 10.91, "beta": 125.12}, "sites": [["Ba", "4e", 0.2589, 0.031, 0.7498], ["La", "2a", 0, 0, 0], ["Pa", "2d", 0.5, 0, 0.5], ["O", "4e", 0.1737, 0.0279, 0.2636], ["O", "4e", 0.2727, 0.7007, 0.0463], ["O", "4e", 0.3515, 0.225, 0.051]], "relaxed_in": "r²SCAN", "starting_structure": "a calculated one from the Alexandria database"}, "ground_state": {"method": "r²SCAN", "program": "dft", "energy_above_hull_meV_per_atom": 0, "magnetic_order": "none"}, "notes_on_the_results": {"notes": ["The conductivity would be 13% higher without four-phonon scattering, and unchanged in the relaxation-time approximation.", "Our own correction for the longest sound waves, which phono3py's mesh samples poorly, gives 14% of the conductivity.", "The grains' walls are taken to scatter every phonon. The conductivity in grains includes 0.41 W/(m K) of tunnelling, which was calculated again with the walls' scattering added to the modes' widths. The values by axis within one grain include tunnelling.", "Tunnelling isn't calculated again for the mean values without four-phonon scattering and with one isotope of each element, but is held at 0.41 W/(m K).", "By the fitted force constants, the lowest optical mode at Γ is 66 cm⁻¹, with 48% of its kinetic energy on Ba, 36% on Pa and 14% on O; and the lowest mode of the waves that double the cell, at q = (0, 0, 1/2), is 44 cm⁻¹, with 42% of its kinetic energy on Ba, 24% on Pa, 19% on La and 15% on O. A mode can be low because its atoms are heavy, so these shares needn't show which atom is held most loosely.", "At 300 K its phonons are strongly damped. Heat then also shifts their frequencies, which is left out, and can change the value by a third or more.", "A separate calculation of its harmonic spectrum, by frozen waves, found no imaginary mode at its own wavevectors."]}, "run_times": {"this_property": ["Drawing of randomly displaced supercells: 2 s on 4 vCPUs (AMD EPYC).", "r²SCAN single point, 70 runs: from 7 s (60 atoms, 4 k-points) to 57 s (80 atoms, 4 k-points) on 16 vCPUs, summing to 26 min.", "r²SCAN single point, 4 runs (80 atoms, 2 k-points): 40 to 41 s each on 4 vCPUs (Intel Xeon), summing to 2.7 min.", "r²SCAN DFPT permittivity and Born charges with their ground state (20 atoms, 36 k-points, 4×4×4 k-mesh for the field's response in a reduced basis): 4.6 min on 16 vCPUs (Intel Xeon).", "phono3py and FourPhonon, phonon Boltzmann transport with three-phonon scattering and randomly sampled four-phonon processes, after a fit of force constants to given forces (20 atoms, 405 three-phonon q-points): 5.3 min on 16 vCPUs (Intel Xeon).", "Together these used 9.7 vCPU-hours."]}}